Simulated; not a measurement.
{"formula": "CsSbSe2", "space_group": "P2_1/c", "property": "relaxed structure and ground state", "method": {"name": "vdW-DF-cx", "program": "VASP 6.6.1", "in_general": "The crystal is relaxed with density functional theory in VASP, a plane-wave PAW code, using vdW-DF-cx, a nonlocal van der Waals functional, with spin. DFT starts from a learned potential's guess (PET-MAD or PET-OMat) where that lies near the starting structure, and from the starting structure too where the guess goes far. A few collinear magnetic orders are tried wherever a moment survives, and the relaxation keeps the starting symmetry unless such an order lowers it. All this is at 0 K, for perfectly ordered crystals, without zero-point energy, spin–orbit coupling or a Hubbard U. VASP gives the energies, forces and stresses, and our own optimiser moves the atoms and the cell, with the stress corrected for the finite cutoff."}, "structure": {"cell": {"a": 7.483, "b": 10.135, "c": 7.474, "beta": 102.75}, "sites": [["Cs", "4e", 0.1646, 0.5575, 0.286], ["Sb", "4e", 0.4128, 0.1704, 0.3698], ["Se", "4e", 0.1679, 0.2495, 0.5432], ["Se", "4e", 0.3268, 0.5731, 0.7929]], "relaxed_in": "vdW-DF-cx", "starting_structure": "a measured one from the Crystallography Open Database", "before_relaxation": {"space_group": "P2_1/c", "cell": {"a": 15.47, "b": 10.161, "c": 7.422, "beta": 102.07}, "sites": [["Cs", "4e", 0.1638, 0.061, 0.2057], ["Cs", "4e", 0.3268, 0.5705, 0.2808], ["Sb", "4e", 0.0443, 0.6689, 0.1373], ["Sb", "4e", 0.4498, 0.1643, 0.3532], ["Se", "4e", 0.0854, 0.0627, 0.7108], ["Se", "4e", 0.1523, 0.7426, 0.9416], ["Se", "4e", 0.3315, 0.2482, 0.0303], ["Se", "4e", 0.4061, 0.5771, 0.8084]]}}, "values": {"volume_Å3_per_atom": 34.56, "density_g_per_cm3": 4.96, "formation_energy_eV_per_atom": -0.727, "band_gap_eV": 1.16, "least_direct_gap_eV": 1.44, "magnetic_order": "none"}, "measured": ["Measured at an unlisted temperature: a = 15.470 Å, b = 10.161 Å, c = 7.422 Å and β = 77.93° (Doklady Akademii Nauk SSSR 252, 872, 1980; COD 1540205). The relaxed volume is 3.1% smaller. The relaxed crystal is more symmetric than the measured one: its cell's shape differs by strains of up to 2.5%, and its atoms are displaced by up to 0.23 Å. The measured crystal has twice as many atoms in its primitive cell."], "notes_on_the_results": {"notes": ["Relaxed CsSbSe₂: space group P2_1/c, 16 atoms in the primitive cell, 34.56 Å³ per atom, 4.96 g/cm³", "The crystal began in space group P2_1/c with 32 atoms in the primitive cell, and ended within 0.03 Å of this higher symmetry.", "Neighbours: Cs has 9 Se at 3.61 to 4.19 Å and 1 Sb at 3.78 Å. Sb has 4 Se at 2.58 to 2.99 Å [SbSe₄, with angles of 87 to 177°]. Se1 has 2 Sb at 2.59 and 2.83 Å (97° apart) and 4 Cs (2 at 3.61, 1 at 3.65 and 1 at 3.66 Å). Se2 has 2 Sb at 2.58 and 2.99 Å (92° apart) and 5 Cs at 3.72 to 4.19 Å.", "DFT ends in this structure both from the starting structure and from a learned potential's guess.", "Formation energy: −0.727 eV per atom, from bcc Cs (space group Im-3m), rhombohedral Sb (space group R-3m) and trigonal Se (space group P3_121).", "Magnetism: no moments survive from a start with parallel spins.", "Band gap (vdW-DF-cx): 1.16 eV, indirect, from a point near k = (0, 0, 0.39) to the zone-boundary point k = (0.5, 0, 0). The least direct gap is 1.44 eV, at the zone-boundary point k = (0.5, 0, 0). Here k is in the reciprocal axes of the conventional cell."]}, "run_times": {"this_calculation": ["The learned potential PET-MAD, first guess at the structure, which DFT may not use (32 atoms): 12 s on 4 vCPUs (AMD EPYC).", "VASP, vdW-DF-cx single point, 4 runs: from 70 s (16 atoms, 8 k-points, spin-polarised, light settings) to 5.0 min (32 atoms, 4 k-points, spin-polarised, light settings) on 32 vCPUs, summing to 12 min.", "The learned potential PET-OMat, finite-difference Hessian to precondition DFT's relaxation, 5 runs: from 11 s to 19 s (both of those: 32 atoms) on 4 vCPUs (AMD EPYC), summing to 77 s.", "VASP, vdW-DF-cx relaxation, 5 runs: from 2.2 min (16 atoms, 8 k-points, 3 steps) to 16 min (32 atoms, 4 k-points, 8 steps) on 32 vCPUs (AMD EPYC), summing to 53 min.", "VASP, vdW-DF-cx single point with band energies (16 atoms, 16 k-points, bands at 99 k-points): 8.5 min on 32 vCPUs (AMD EPYC).", "Together these used 39 vCPU-hours."]}}